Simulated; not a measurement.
{"formula": "CrCl2", "space_group": "Pnnm", "property": "relaxed structure and ground state", "method": {"name": "r²SCAN+U (U = 1 eV on Cr)", "program": "dft", "in_general": "The crystal is relaxed with density functional theory in a plane-wave PAW code, using r²SCAN+U, with spin. That is r²SCAN, a meta-GGA functional, with Dudarev's U of 1.4 eV on Ti, 1 eV on V, 1 eV on Cr, 1.7 eV on Mn, 2.5 eV on Fe, 2.3 eV on Co, 2.4 eV on Ni, 2.7 eV on Mo and 3 eV on W. DFT starts from a learned potential's guess (PET-MAD or PET-OMat) where that lies near the starting structure, and from the starting structure too where the guess goes far. A few collinear magnetic orders are tried wherever a moment survives, and the relaxation keeps the starting symmetry unless such an order, or an order of the orbitals, lowers it. All this is at 0 K, for perfectly ordered crystals, without zero-point energy, spin–orbit coupling or long-range dispersion forces. Each U acts on the metal's d orbitals, made orthogonal to its neighbours' orbitals. Shinagawa et al. fitted the values to oxides' enthalpies and cathodes' voltages (2026, arXiv:2611.35542), and we refitted V's and Fe's to measured enthalpies, since theirs act on other orbitals and are too strong on these. With a U the d electrons can settle in several states. So where a magnetic ion's electrons have a choice of orbitals, or a magnet has little or no gap, the DFT code searches for the lowest state within the cell. Where its orbitals have less symmetry than the crystal, the atoms are free to follow. Bonding puts some charge into orbitals that are formally empty, most often under 0.4 of an electron for each orbital and spin, but up to about 0.75 in those that point at the anions around trivalent or tetravalent Mn or Ni. So a d shell's printed occupations add up to more than its ion's count, by about 0.3 for a divalent ion in an oxide, 1 for a trivalent one, 2 for a tetravalent one, and 2 to 4.5 where it is formally empty.", "caveats": ["The reference energies of O₂, F₂, Cl₂ and each metal with a U, and most values of U, were fitted to measured formation enthalpies, which may have included this crystal's."]}, "caution": "Some of these results are doubtful; see the notes after them.", "values": {"volume_Å3_per_atom": 23.47, "density_g_per_cm3": 2.9, "formation_energy_eV_per_atom": -1.349, "band_gap_eV": 1.9, "least_direct_gap_eV": 1.99, "magnetic_order": "antiferromagnetic", "net_spin_moment_μB_per_formula_unit": 0.0, "largest_atomic_spin_moment_μB": 3.44}, "structure": {"cell": {"a": 6.046, "b": 6.71, "c": 3.472}, "sites": [["Cr", "2a", 0, 0, 0], ["Cl", "4g", 0.2765, 0.3607, 0]], "relaxed_in": "r²SCAN+U (U = 1 eV on Cr)", "starting_structure": "a measured one from the Crystallography Open Database", "before_relaxation": {"space_group": "Pnnm", "cell": {"a": 5.957, "b": 6.621, "c": 3.48}, "sites": [["Cr", "2a", 0, 0, 0], ["Cl", "4g", 0.27, 0.359, 0]]}}, "measured": ["Measured at an unlisted temperature: a = 5.957 Å, b = 6.621 Å and c = 3.480 Å (Tracy et al., Acta Crystallographica 14, 927, 1961; COD 2310476). The relaxed volume is 2.6% larger. In the measured cell, the relaxed fractional coordinates put every atom within 0.04 Å of its measured place."], "notes_on_the_results": {"notes": ["Relaxed CrCl₂: space group Pnnm, 6 atoms in the primitive cell, 23.47 Å³ per atom, 2.90 g/cm³", "Neighbours: Cr has 6 Cl (4 at 2.39 and 2 at 2.94 Å) [CrCl₆ octahedron, uneven bonds, angles 87 to 93°]. Cl has 3 Cr (2 at 2.39 and 1 at 2.94 Å, the nearest two 93° apart). The shortest Cr–Cr distance is 3.47 Å.", "Formation energy: −1.349 eV per atom, from Cr's fitted energy and Cl₂'s fitted energy.", "Magnetism: antiferromagnetic, with no net moment. Spins are opposed in all of the Cr–Cr pairs at 3.47 Å and in half at 4.84 Å. The spins form alternating (011) layers, 3.1 Å apart. The moments within atomic spheres, whose radii are about 0.4 of each atom's shortest bond and so grow with it, are Cr ±3.44 μB.", "This is the lowest state found from 12 collinear starts. On the structure relaxed from parallel spins, rougher runs with fewer k-points give the states these energies in meV per Cr, by the share of Cr–Cr pairs that are opposed: all at 3.50 Å, half at 4.84 Å, all at 6.05 Å and all at 6.68 Å, −1.1; all at 3.50 Å, half at 4.84 Å, all at 6.05 Å and half at 6.68 Å, −0.8; this order (all at 3.50 Å, half at 4.84 Å, none at 6.05 Å and all at 6.68 Å), −0.8; all at 3.50 Å, half at 4.84 Å, half at 6.05 Å and half at 6.68 Å, −0.8; parallel, 0. With each relaxed and with the full k-points, this state lies 2.7 meV per Cr below parallel spins. The list leaves out further states, from −0.7 up.", "This order strains the crystal by up to 0.6%, which is averaged out in the structure above.", "Occupations of the d shells' natural orbitals, out of 1 for each spin, with U = 1 eV on Cr: Cr, majority 0.99 × 3, 0.97, 0.29 and minority 0.18, 0.07, 0.05, 0.04 × 2.", "These electrons may settle in several states, and this is the lowest that a search found in this cell.", "Band gap (r²SCAN+U): 1.90 eV, indirect. The least direct gap is 1.99 eV. That is in the zone of the magnetic cell, which is twice as large as the crystal's primitive cell and folds its bands."]}, "run_times": {"this_calculation": ["r²SCAN+U single point, 21 runs (spin-polarised): from 4 s (6 atoms, 60 k-points) to 17 s (24 atoms, 15 k-points, light settings) on 4 vCPUs (AMD EPYC), summing to 2.1 min.", "r²SCAN+U single point, 2 runs (spin-polarised): 11 s (24 atoms, 20 k-points, light settings) and 39 s (12 atoms, 128 k-points) on 16 vCPUs (Intel Xeon).", "r²SCAN+U search for the lowest filling of the orbitals, 2 runs (spin-polarised, light settings): 4 s (12 atoms, 12 k-points) and 7 s (6 atoms, 45 k-points) on 4 vCPUs (AMD EPYC).", "r²SCAN+U relaxation (6 atoms, 60 k-points, spin-polarised, 7 steps): 13 s on 4 vCPUs (AMD EPYC).", "r²SCAN+U relaxation, 6 runs (spin-polarised): from 6 s (6 atoms, 270 k-points, 2 steps) to 15 s (12 atoms, 160 k-points, 2 steps) on 16 vCPUs, summing to 60 s.", "r²SCAN+U single point with band energies, 3 runs (12 atoms, 128 k-points, spin-polarised): from 9 s (bands at 15 k-points) to 21 s (bands at 87 k-points) on 16 vCPUs (Intel Xeon), summing to 41 s.", "Together these used 50 vCPU-minutes."]}}